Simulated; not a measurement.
{"formula": "Pd3P2S8", "space_group": "P-3m1", "property": "electric field gradients and quadrupole couplings", "method": {"name": "r²SCAN+rVV10", "program": "dft", "known_error": "In our tests on 74 crystals, 83 quadrupole couplings of various elements lay typically 10% from the measured ones, and within 25% four times in five, though small ones can be far off."}, "notes": ["The gradients are for atoms at rest. Vzz is the tensor's principal value of largest size. A coupling is the size of eQVzz/h, for the isotope's tabulated quadrupole moment Q (Stone, IAEA, INDC(NDS)-0833, 2021). A site's number counts its element's sites in the structure's order.", "The remaining notes are on the crystal's structure and ground state.", "The gap in r²SCAN+rVV10 is typically 20 to 30% too narrow, by our tests."], "structure": {"cell": {"a": 6.882, "c": 7.242}, "sites": [["Pd", "3e", 0.5, 0, 0], ["P", "2d", "1/3", "2/3", 0.3333], ["S", "2d", "1/3", "2/3", 0.5972], ["S", "6i", 0.1794, 0.8206, 0.1872]], "relaxed_in": "r²SCAN+rVV10", "starting_structure": "a measured one from the Crystallography Open Database"}, "values": {"sites": {"Pd": {"Vzz_1e21_V_per_m2": null}, "P": {"Vzz_1e21_V_per_m2": -5.31, "asymmetry": 0.0}, "S1": {"Vzz_1e21_V_per_m2": 15.2, "asymmetry": 0.0, "Vzz_axis": "along c (towards a neighbouring P)", "isotope": "33S", "quadrupole_coupling_size_MHz": 25.6, "highest_NQR_line_MHz": 12.8}, "S2": {"Vzz_1e21_V_per_m2": 9.9, "asymmetry": 0.4, "Vzz_axis": "at 15° to its shortest bond (to P)", "isotope": "33S", "quadrupole_coupling_size_MHz": 16.6, "highest_NQR_line_MHz": 8.52}}}, "ground_state": {"method": "r²SCAN+rVV10", "program": "dft", "energy_above_hull_meV_per_atom": 0, "magnetic_order": "none"}, "notes_on_the_results": {"notes": ["In 10²¹ V/m², Vzz comes out as −8.25 (asymmetry 0.04) at Pd. That isn't given as a value, since it's what is left of large parts that cancel, on which our codes have disagreed.", "By Löwdin's projections, S1's p orbital along the axis of Vzz holds 1.18 electrons, and the two across it 1.67 each on average; S2's p orbital along the axis of Vzz holds 1.25 electrons, and the two across it 1.57 each on average. These counts move charge from anions to cations, so they compare only between sites with like neighbours, and to about 0.03 electron. They can explain a change of tens of percent in a gradient, but no smaller one."]}, "run_times": {"this_property": ["r²SCAN+rVV10 single point with electric field gradients (13 atoms, 144 k-points): 8 s on 4 vCPUs (AMD EPYC).", "r²SCAN+rVV10 single point (13 atoms, 144 k-points): 12 s on 4 vCPUs (AMD EPYC).", "Together these used 80 vCPU-seconds."]}}